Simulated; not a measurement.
{"formula": "AlTaO4", "space_group": "I4_1md", "property": "point defect", "of": {"defect": "Ti on Ta's site"}, "method": {"name": "r²SCAN supercell at one k-point, searched from several starting structures in PBEsol, corrected for its size, and set against HSE06's band edges", "program": "VASP 6.6.1, with our DFT code for the band edges and the permittivity, and pydefect 0.10.1 for the correction", "known_error": "Twenty-four acceptors' levels were 0.26 eV from measured ones on average, and mostly too deep, and localised holes were up to 0.8 eV too deep; formation energies were 0.5 eV off for Schottky and Frenkel pairs, nearly all in halides, and a like calculation of neutral oxygen vacancies was 0.8 eV off."}, "notes": ["Charges from +1 to −2 were calculated, in a supercell of 96 atoms whose images lie 10.9 Å apart. There, at one mean-value k-point, away from Γ, VASP relaxed eleven defect structures with PBEsol, and then, with r²SCAN, the best at each charge that the defect held. A relaxation stops, often at its first step in the second functional, once it is predicted to gain under 4 meV more in the first or 8 meV in the second, and that gain is counted. One that runs out of steps may have up to 50 meV left. The size correction (after Kumagai and Oba) uses a static permittivity of 18 to 35 by axis.", "The remaining notes are on the crystal's structure and ground state.", "In a wide-gap oxide of Ti, V, Nb, Ta, Mo or W, the gap in r²SCAN is typically 0 to 15% below the measured edge of absorption, by our tests."], "caution": "Some of these results are doubtful; see the notes after them.", "values": {"host_band_gap_eV": 4.28, "stable_charges": [0, -1, -2], "further_charges_may_be_stable": true, "transition_levels": [{"charges": "0/-1", "above_valence_band_eV": 0.9, "below_conduction_band_eV": 3.38, "kind": "hole localised at the defect"}, {"charges": "-1/-2", "above_valence_band_eV": 4.25, "below_conduction_band_eV": 0.02}], "formation_energy_with_fermi_level_at_valence_band_top_eV": {"+1": 2.23, "0": 1.4, "-1": 2.3, "-2": 6.55}, "formation_energy_with_fermi_level_in_mid_gap_eV": 0.16, "growth_for_these_energies": {"favours_the_defect": "most", "chemical_potentials_from_elements_at_0_K_eV": {"Ti": -7.78, "Ta": -8.07}, "in_equilibrium_with": ["the phases into which the crystal would decompose, in its place", "O₂ gas at 1000 K and 1 bar", "solid Ta₂O₅ (structure by analogy)", "solid TiO₂ from the Materials Project"]}, "unpaired_electrons": {"0": 1, "-1": 0, "-2": 1}, "capture_of_a_carrier": {"charge_before": 0, "captures": "electron", "zero_phonon_line_eV": 3.38, "relaxation_energy_eV": 1.45, "mean_phonon_energy_meV": 61, "huang_rhys_factor": 23.5, "classical_barrier_to_nonradiative_capture_eV": 0.65, "emission_peak_if_radiative_eV": 1.93, "emission_width_at_300_K_eV": 0.77}}, "structure": {"cell": {"a": 6.468, "c": 5.914}, "sites": [["Al", "4a", 0, 0, 0], ["Ta", "4a", 0, 0, 0.4895], ["O", "8b", 0, 0.1941, 0.7623], ["O", "8b", 0, 0.1997, 0.2486]], "relaxed_in": "r²SCAN", "starting_structure": "a calculated one from the Alexandria database"}, "ground_state": {"method": "r²SCAN", "program": "our DFT code", "energy_above_hull_meV_per_atom": 42, "magnetic_order": "none"}, "notes_on_the_results": {"notes": ["Aligned by the mean electrostatic potential, HSE06's valence-band top lies 0.77 eV below r²SCAN's, and its conduction-band bottom 0.31 eV above r²SCAN's, whose gap is 3.19 eV with the supercell's settings. These values leave out spin–orbit coupling, which narrows the ground state's gap by 0.03 eV. Unless it is said below, a deep level stays put while those edges move, so its depth changes by that edge's shift.", "At the level (0/−1) the hole is localised on a single O (one with 2 Al and 1 Ti neighbours). Its energy is taken from the orbital that it empties, in the distorted cell with that orbital filled, since r²SCAN would spread it out, and moves with the valence-band top from r²SCAN to HSE06. It isn't known whether the defect can turn positive, since no starting structure put a second hole into the first one's distortion.", "At a charge of −1, it has 6 O at 1.87 to 2.07 Å, where Ta had 6 O at 1.92 to 2.04 Å. At a charge of −2, with one unpaired electron and 77% of the atoms' spin on one Ti, it has 6 O at 1.98 to 2.12 Å, where Ta had 6 O at 1.92 to 2.04 Å. At a charge of 0 the defect has the localised hole. 79% of its orbital is on one O. The O's bond to Ti, of 1.87 Å, lengthens by 0.33 Å, and its 2 bonds to Al, of 1.93 Å, lengthen by 0.03 Å.", "These energies put the crystal 14 meV per atom above its competing phases of other formulas, which is within the functional's error, so it is taken as level with them, which narrows the chemical potentials' range or fixes them.", "At a charge of 0 the defect can capture an electron from the conduction-band bottom, which frees 3.38 eV. The atoms then move, by 3.0 amu^½ Å in mass-weighted distance, and give 1.45 eV to phonons, so the emission peaks at 1.93 eV. Of that relaxation, 0.41 eV is the correction for the cell's size, mostly for the ions' polarisation beyond it. The motion and its forces are only those within the cell. By the forces that set off that motion, the phonons' mean energy is 61 meV, and so the Huang–Rhys factor is 24. That makes the band 0.70 eV wide at half its height in the cold, and 0.77 eV at 300 K. The two states' parabolas cross 0.65 eV up, which is the classical barrier to capture without light. Any error in HSE06's gap passes into these energies. Stiff modes rule the phonons' mean energy, so the Huang–Rhys factor is a lower bound. The electron is taken from its band's edge, though by this method it first traps itself in this crystal, by 0.26 eV, which would lower the zero-phonon line by as much. In our tests in GaN, this method's emission peaks were 0.15 to 0.9 eV too low.", "Where Ti has a partly filled d or f shell, its levels are less sure, since r²SCAN misplaces such a shell. That near the conduction-band bottom, and at so high a charge, (−1/−2) may not lie in the gap at all, given the error of the correction for the cell's size.", "By this method a hole also traps itself in the perfect crystal, by 0.43 eV, so no more than the rest of its depth binds it to the defect.", "O₂ is taken as no richer than at 1000 K and 1 bar, and all else is at 0 K. With the Fermi level less than 1.98 eV below the conduction-band bottom its energy is below zero, so it would form until it had pushed the Fermi level back.", "The level (−1/−2) lies inside r²SCAN's own conduction band, and would leave the gap if it moved with that edge to HSE06's. By this method, the last electron at a charge of −2 is bound hardly more deeply, if at all, than one that traps itself in the perfect crystal, which gains 0.26 eV with its self-interaction avoided. So it may belong or pass to the host, and that charge may not be stable. Only the nearest neighbours are listed, so longer bonds may be left out. In such a compound of Ta, HSE06's gap may be too wide as well as too narrow, and the levels' depths err with it. The edges' error also passes into the formation energies of charged states, and of those with a shallow or localised carrier.", "The remaining notes are on the crystal's structure and ground state.", "The crystal lies 42 meV per atom above another structure of this formula, a measured one (COD 9004254) in space group Pbcn."]}, "run_times": {"this_property": ["Our DFT code, r²SCAN single point (12 atoms, 72 k-points): 15 s on 4 vCPUs (Intel Xeon).", "Our DFT code, HSE06 single point (12 atoms, 45 k-points): 11 s on 16 vCPUs (AMD EPYC).", "Our DFT code, r²SCAN single point with band energies (12 atoms, 192 k-points, bands at 4 k-points): 7 s on 4 vCPUs (Intel Xeon).", "Our DFT code, r²SCAN DFPT Γ-point phonons, permittivity and Born charges with their ground state (12 atoms, 72 k-points, further k-points of its own for the field's response): 22 s on 16 vCPUs (AMD EPYC).", "pydefect, finite-size charge corrections, 17 runs: 2 to 3 s each on 4 vCPUs, summing to 36 s.", "Its runs, timed or not, include those on the perfect crystal, and any on an element, but not those behind its hull of competing phases."]}}